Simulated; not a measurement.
{"film": "amorphous In–W–Zn oxide (In:W:Zn = 3:1:2)", "defect": "a proton", "series": "Protons in whole cells of amorphous oxides, from film to film", "method": "Plane-wave PAW DFT in our DFT code, at the one k-point (¼, ¼, ¼) and at the film's own fixed lattice. r²SCAN found the structures, with the middle of a smooth cutoff at 330 eV in the searches and then at 540 eV. HSE06, DD-PBE0 and HISS are single points at those structures, at 510 eV. DD-PBE0 has 1/ε∞ = 0.254 of exact exchange, by the film's calculated ε∞, and HISS is a double range-separated hybrid. An even number of electrons was relaxed without spin, and then tested for a lower magnetic state in r²SCAN, but in the hybrids' single points only where W has about a fifth or more of r²SCAN's highest filled level. \"HSE06, relaxed\" has each structure converged again in HSE06. The search alone was at the k-point (½, ½, ½). A site is named by the metals about its O in the perfect film. The proton was relaxed from three starts on every O, and from more on the lower ones, with no anneal of the film. The hydride was relaxed in holes throughout the cell, and again about the lowest. No search was made for single electrons on one or two W ions, which r²SCAN may not hold. A minimum or a hop wasn't kept if its atoms that move over 0.5 Å are 20 or more, and form a chain across the cell, and so join their own images. A glass can relax for good when it's disturbed. So at low or limiting minima the defect was undone and the film relaxed, and any gain of over 0.05 eV was added back there, and at each minimum that is nearer to that film than to the first. That test can miss a gain, so a low site may still owe some of its depth to one. It can also find a gain that a form hadn't taken, which puts that form too high. At −1, H was also searched throughout the cell as a hydroxyl beside two electrons that metals trap, mostly by drawing two metals together as the O between them made way, or by making room for a lone pair on any Sn, Sb or Ge. That search was at (¼, ¼, ¼), and passed over any form whose undoing left the glass itself lower. Each such form has its own correction for images. It had no hops, so how fast it arises is unknown. Hops between those minima were then tried in rounds, the likeliest to carry the flow first, by nudged elastic bands or from guessed saddles, and each saddle was converged and relaxed down both sides. It gets the lesser of their gains, and lies no lower than either. A converged elastic band also joins its own ends, at its top, and a low one that failed to was run longer, with twice the images. A band can step over a narrow saddle or a gain, or pass through a minimum or a hop that spans the cell, and so may join its ends too low. The search paired only minima whose O lie within 3.5 Å in the perfect film, and tried at most two hops between two O. But the film can shift two O together, so a last stage also allowed pairs whose O lie further apart, and any hop that was guessed to be low. It tried those that were likely to lower the way across, in up to six rounds. The long-range barrier is the top of the lowest way that was found from a site to its own periodic image, over the cell's lowest site, without the zero-point energy. The diffusivity D is that of one defect in equilibrium on the whole periodic network, as the mean of three axes. The search aims at the lowest way in any direction, so D is often that of one channel, which repeats from cell to cell. Rates are from harmonic transition-state theory with quantum modes and no thermal expansion, times Skodje and Truhlar's tunnelling factor for a parabolic barrier. A prefactor is one saddle's rate divided by exp(−barrier/kT), so it includes the zero-point energy, which the barrier leaves out. Every method's rate has r²SCAN's prefactor, in which any other mode within 15 cm⁻¹ of zero counts as 15. The modes are the whole cell's, at the search's settings. A site's share of the time includes its vibrations' free energy, and a rate from the lowest site counts only for that site's share. Only the sites and saddles that matter most were converged at 540 eV, and have their own hybrids and modes. The rest keep the search's energies, moved as those moved on average, though a hybrid can reorder them by a few tenths of an eV. A step's free energy is never taken as lower than that of either end. Where unconverged minima more than halved D in that way, the weightiest were converged too. A missed hop would make D too low, and a missed deeper site too high. A real film also has rarer and deeper sites than one cell, and other defects that trap, so fewer defects should move more slowly there. A formation energy has the Fermi level at the same method's conduction edge, with the atoms at rest, counts O from ½O₂ and H from ½H₂, and has Kumagai and Oba's correction for a charge's images, as the mean over the cell's converged structures at that charge. The level is the Fermi level at which the lowest forms that were found at the two charges tie, wherever they lie in the cell. It's counted from that edge, so one in the gap is negative. D at the edge is for the Fermi level at the conduction edge, if the proton freely becomes the cell's lowest hydride or, where that was searched, its lowest hydroxyl beside two trapped electrons, which are assumed not to move. It counts H's own three modes in each. A hydride can in fact hop, which may raise it by several decades where the (+1/−1) level is in the gap, while a lower form at −1 would lower it. A metal counts as bonded to O and to H within 2.65 and 2.45 Å for In, 2.55 and 2.25 Å for W and 2.5 and 2.25 Å for Zn. A bond to O is broken or made if it passes that by 0.15 Å on both sides.", "film's_making": "The film is modelled by 6 cubic and periodic cells of 155 atoms, with no surface and no hydrogen of their own. They're fully oxidised (In at +3, W at +6, Zn at +2), so no cation dopes them, and they have no carriers. A learned potential cooled each from a melt, at 30 K/ps from 1,900 to 700 K, at no pressure. Its cations began mixed at random, and cells so small can't show whether they would separate. r²SCAN relaxed the cells to zero pressure, though a cube keeps a shear stress, mostly of 1 to 2 GPa, and aged them: it put a vacancy (neutral, and +2) or a proton at each O, or a hydride beside each metal atom, relaxed, undid that and relaxed again, and kept forms that were over 0.04 eV lower with no O–O or metal–metal bond. A wider search can still find lower ones. A sputtered or ALD film isn't made so, and its structure may differ.", "known_errors": "The following tests are of the same methods in amorphous In–Ga–Zn oxides, and not in this film. In six cells of different compositions, r²SCAN's search went on with more starts at every O and about 70% more hops, but within its limits on which minima it pairs. That moved the barrier by at most 0.04 eV (3%), and D at 300 °C by at most 0.4 of a decade. An anneal by a learned potential, of 32 ps at up to 900 K, then led to a deeper site in two, by 0.12 and 0.18 eV (9 and 15% of the barrier, and about a decade in D), or in all six, by up to 0.5, if changes that span the cell count. In 14 cells the lowest site and the two weightiest saddles were converged again in a cell eight times as large, in r²SCAN at the lower cutoff and with no new search. The heights of 27 saddles moved by 0.12 eV (root mean square; 9% of the mean barrier), and by up to 0.3, while 1 didn't converge. None of those cells was of lowered density. Some of a site's depth in a hybrid may be a gain of the film's that r²SCAN lacks. The remaining tests were of single hops in such films. At the full cutoff and with opposite finite differences, 12 hops' r²SCAN prefactors moved by 0.08 of a decade (root mean square; 20%), but the harmonic approximation itself wasn't tested. At the same structures, 31 r²SCAN barriers differed in VASP by 0.05 eV (root mean square; 6%). Against the RPA at the same structures, 36 barriers of defects with H were on average 12% lower in r²SCAN, and 7 to 8% in HSE06 and DD-PBE0, while HISS's scattered by 12%. For 24 of bare vacancies, the root mean square difference was 5% in HSE06 and DD-PBE0, 10% in r²SCAN and 14% in HISS.", "lab_check": "Nothing that this method gives for defects in this film has been checked against measurements. Against six measured amorphous oxides with Sn or Mg, HSE06's gaps were on average 31% too narrow, and HISS's and DD-PBE0's 12 and 15% off (root mean squares). What follows is of the same method in oxides of In, Ga and Zn alone. For H⁺ in crystalline In₂O₃, HSE06's diffusivity at 450 °C was 6 times the measured one, within our bar of 30 times, but its activation energy was 44% (0.21 eV) too high, which misses our bar of 25%. In amorphous InGaZnO₄, HSE06's diffusivity (a geometric mean of eight cells) was off from four measured ones by a factor of 12 (from the logarithms' root mean square), within the bar of 30, being about 12 times too low at 100 °C and 19 times too high at 400. Its activation energy was 54% (0.44 eV) over the slope through those four, which misses the bar of 25%, and the other methods' were 46 to 68% over. The search was widened after the first comparison, in which HSE06 had a factor of 14 and 61%. The four are from one study, by way of a later paper's figure, of films rich in H whose ratio we took to be 1:1:1, and don't lie on one line: deuterium's slope up to 200 °C is 0.89 eV, and H's from 300 °C is 1.29. In crystalline ZnO, where we set no bar as measured slopes disagree, HSE06's diffusivity at 300 °C was about 85 times two measured ones, which traps may lower. Models of films' anneals and transistors' drift that were built on like calculations have missed their tests against measurements.", "cell": {"name": "cell 3", "atoms": "In30 W10 Zn20 O95", "side_Å": 12.61, "film's_density_g/cm³": 6.67, "defects_per_cm³": "5e+20"}, "search": "426 relaxations and 360 tried hops gave 334 minima and 290 saddles that were kept. Of those, 6 sites and 11 tops were converged at 540 eV and kept, which in r²SCAN at 300 °C have 98% of the defect's time and 76% of the resistance. The main ones are given.", "lowest_sites": [{"site": "O 109 (Zn4)", "hydrogen": [{"nearest_O_Å": 1.011, "next_O_Å": 1.54, "between_those_O_Å": 2.54, "nearest_O's_metals": "Zn at 1.92 Å (4 O), Zn at 2.08 Å (4 O), Zn at 2.12 Å (5 O)", "Bader_charge_e": 0.63}], "film's_change": {"furthest_move": "Zn by 1.44 Å", "move_over_0.5_Å": "3 Zn and 2 O", "bonds_broken": "2 In–O and 2 Zn–O", "bonds_made": "1 In–O and 3 Zn–O"}, "over_the_lowest_eV": {"r²SCAN": 0.0, "HSE06": 0.0, "DD-PBE0": 0.0, "HISS": 0.0, "HSE06, relaxed": 0.0}, "share_of_the_defect's_time_in_r²SCAN": {"100 °C": "74%", "400 °C": "34%"}}, {"site": "O 85 (InZn2)", "hydrogen": [{"nearest_O_Å": 0.981, "next_O_Å": 1.92, "between_those_O_Å": 2.9, "nearest_O's_metals": "Zn at 2.03 Å (4 O), Zn at 2.07 Å (5 O), In at 2.18 Å (6 O)", "Bader_charge_e": 0.6}], "film's_change": {"furthest_move": "O by 1.18 Å", "move_over_0.5_Å": "12 O, 2 Zn and 1 In", "bonds_broken": "4 In–O and 3 Zn–O", "bonds_made": "4 In–O and 3 Zn–O"}, "over_the_lowest_eV": {"r²SCAN": 0.07, "HSE06": 0.17, "DD-PBE0": 0.17, "HISS": 0.31, "HSE06, relaxed": 0.12}, "share_of_the_defect's_time_in_r²SCAN": {"100 °C": "4%", "400 °C": "6%"}}, {"site": "O 85 (InZn2)", "hydrogen": [{"nearest_O_Å": 0.974, "next_O_Å": 2.27, "between_those_O_Å": 3.04, "nearest_O's_metals": "Zn at 2.03 Å (4 O), Zn at 2.14 Å (5 O), In at 2.24 Å (6 O)", "Bader_charge_e": 0.6}], "film's_change": {"furthest_move": "Zn by 1.36 Å", "move_over_0.5_Å": "2 Zn, 8 O and 1 In", "bonds_broken": "4 In–O and 2 Zn–O", "bonds_made": "3 In–O and 3 Zn–O"}, "over_the_lowest_eV": {"r²SCAN": 0.12, "HSE06": 0.25, "DD-PBE0": 0.25, "HISS": 0.37, "HSE06, relaxed": 0.17}, "share_of_the_defect's_time_in_r²SCAN": {"100 °C": "13%", "400 °C": "31%"}}], "lowest_way_across_in_r²SCAN": {"sites": "O 118 (In3Zn), O 63 (InWZn), O 84 (In2Zn2), O 87 (WZn), O 85 (InZn2), O 133 (InW), O 142 (In3), O 118 (In3Zn)"}, "limiting_steps": [{"step": "the proton moves to another O", "top": "a saddle", "sites": ["In3", "In3Zn"], "H_moves_Å": 2.51, "film's_change": {"furthest_move": "O by 0.80 Å", "move_over_0.5_Å": "1 O and 1 Zn", "bonds_broken": "2 Zn–O", "bonds_made": "1 In–O"}, "hydrogen": [{"nearest_O_Å": 1.179, "next_O_Å": 1.25, "between_those_O_Å": 2.39, "nearest_O's_metals": "In at 2.02 Å (5 O), Zn at 2.12 Å (5 O), In at 2.49 Å (6 O)", "Bader_charge_e": 0.59}], "atoms_within_3.5_Å_of_the_moving_H_xyz": "H 0.00 0.00 0.00; O -0.44 0.77 -0.77; O 0.59 -0.43 1.02; In 1.19 1.89 -0.35; In -1.12 0.28 1.96; Zn 0.54 -0.43 -2.23; O -0.53 -1.94 -1.42; O -2.09 -1.34 0.79; O 2.25 0.52 -1.91; O 0.11 2.09 2.15; In 1.55 -2.22 1.29; W -2.30 -1.72 -0.98; O -2.66 -0.10 -1.65; O -2.40 1.85 1.31; In -2.68 1.85 -0.74", "imaginary_wavenumber_cm⁻¹": 801, "over_the_lowest_site_eV": {"r²SCAN": 1.29, "HSE06": 1.27, "DD-PBE0": 1.27, "HISS": 1.26, "HSE06, relaxed": 1.25}, "prefactor_from_r²SCAN's_lowest_site_THz": {"100 °C": 120.0, "200 °C": 65.0, "300 °C": 46.0, "400 °C": 37.0}, "share_of_the_network's_resistance_in_r²SCAN": {"100 °C": "38%", "400 °C": "27%"}, "sets_the_barrier_in": ["r²SCAN"]}, {"step": "the proton moves to another O, with its O–H bond whole at the top", "top": "a saddle", "sites": ["InZn2", "WZn"], "H_moves_Å": 2.62, "film's_change": {"furthest_move": "O by 0.62 Å", "move_over_0.5_Å": "1 O", "bonds_broken": "1 In–O and 2 Zn–O", "bonds_made": "1 In–O"}, "hydrogen": [{"nearest_O_Å": 1.009, "next_O_Å": 1.69, "between_those_O_Å": 2.54, "nearest_O's_metals": "W at 1.92 Å (6 O), Zn at 2.12 Å (5 O)", "Bader_charge_e": 0.63}], "atoms_within_3.5_Å_of_the_moving_H_xyz": "H 0.00 0.00 0.00; O -0.69 -0.72 0.13; O 0.09 1.67 -0.23; Zn -1.69 1.00 -0.61; W -0.49 -1.41 1.91; O 0.85 -0.25 2.38; O 1.56 -0.26 -2.01; Zn 1.71 1.55 -1.23; O 0.56 -2.76 1.26; O -2.50 1.93 0.96; O 2.97 -1.44 0.00; O -1.92 -0.49 2.65; O 3.02 1.47 0.42; O -1.20 1.47 -2.86; O -3.10 0.07 -1.49; In -0.54 3.26 0.98", "imaginary_wavenumber_cm⁻¹": 258, "over_the_lowest_site_eV": {"r²SCAN": 1.29, "HSE06": 1.34, "DD-PBE0": 1.35, "HISS": 1.37, "HSE06, relaxed": 1.32}, "prefactor_from_r²SCAN's_lowest_site_THz": {"100 °C": 94.0, "200 °C": 81.0, "300 °C": 75.0, "400 °C": 71.0}, "share_of_the_network's_resistance_in_r²SCAN": {"100 °C": "25%", "400 °C": "5%"}, "sets_the_barrier_in": ["HSE06", "DD-PBE0", "HISS", "HSE06, relaxed"]}, {"step": "the proton moves to another O", "top": "a saddle", "sites": ["InZn3", "In3Zn"], "H_moves_Å": 1.5, "film's_change": {"furthest_move": "Zn by 0.91 Å", "move_over_0.5_Å": "1 Zn, 2 O and 1 In", "bonds_broken": "2 In–O and 2 Zn–O", "bonds_made": "1 Zn–O"}, "hydrogen": [{"nearest_O_Å": 1.161, "next_O_Å": 1.31, "between_those_O_Å": 2.47, "nearest_O's_metals": "Zn at 1.99 Å (4 O), Zn at 2.12 Å (5 O), In at 2.26 Å (5 O)", "Bader_charge_e": 0.61}], "atoms_within_3.5_Å_of_the_moving_H_xyz": "H 0.00 0.00 0.00; O 0.40 -0.46 0.99; O -0.47 0.33 -1.18; Zn -1.44 -1.11 1.37; Zn 1.61 -1.58 -0.35; In 1.07 1.64 -1.70; O 2.41 0.09 -1.01; O 1.11 2.62 0.44; In -2.46 0.06 -1.61; O -2.52 -1.61 -0.27; In 2.49 -0.04 1.73; O 0.40 -2.98 -0.75; Zn 0.21 2.28 2.21; O -2.22 0.44 2.35; O -3.21 1.21 0.08", "imaginary_wavenumber_cm⁻¹": 720, "over_the_lowest_site_eV": {"r²SCAN": 1.45, "HSE06": 1.41, "DD-PBE0": 1.41, "HISS": 1.33, "HSE06, relaxed": 1.4}, "prefactor_from_r²SCAN's_lowest_site_THz": {"100 °C": 520.0, "200 °C": 320.0, "300 °C": 230.0, "400 °C": 190.0}, "share_of_the_network's_resistance_in_r²SCAN": {"100 °C": "8%", "400 °C": "16%"}}], "long-range_barrier_eV": {"r²SCAN": 1.29, "HSE06": 1.34, "DD-PBE0": 1.35, "HISS": 1.37, "HSE06, relaxed": 1.32}, "its_range_across_methods": {"eV": 0.08, "percent_of_their_mean": 6}, "that_barrier_plus_the_lowest_site's_formation_energy_eV": {"r²SCAN": 0.32, "HSE06": 0.54, "DD-PBE0": 0.88, "HISS": 0.9, "HSE06, relaxed": 0.55}, "level_(+1/−1)_between_the_lowest_forms,_with_H⁻_alone_at_−1,_from_the_conduction_edge_eV": {"r²SCAN": 0.65, "HSE06": 0.51, "DD-PBE0": 0.17, "HISS": 0.16, "HSE06, relaxed": 0.46}, "that_level_with_the_lower_of_H⁻_and_a_hydroxyl_beside_two_trapped_electrons_eV": {"r²SCAN": 0.31, "HSE06": 0.13, "DD-PBE0": -0.21, "HISS": -0.09, "HSE06, relaxed": 0.09}, "methods_agree_on_that_one's_sign": false, "diffusivity": {"100 °C": {"log10_of_D_in_cm²/s": {"r²SCAN": -18.1, "HSE06": -18.3, "DD-PBE0": -18.3, "HISS": -18.9, "HSE06, relaxed": -18.1}, "range_in_decades": 0.8, "log10_of_D_at_the_edge": {"r²SCAN": -18.1, "HSE06": -18.3, "DD-PBE0": -24.1, "HISS": -21.3, "HSE06, relaxed": -18.1}, "proton's_over_deuteron's_in_r²SCAN": 2.7}, "200 °C": {"log10_of_D_in_cm²/s": {"r²SCAN": -14.6, "HSE06": -14.6, "DD-PBE0": -14.7, "HISS": -15.1, "HSE06, relaxed": -14.6}, "range_in_decades": 0.5, "log10_of_D_at_the_edge": {"r²SCAN": -14.6, "HSE06": -14.6, "DD-PBE0": -19.2, "HISS": -17.0, "HSE06, relaxed": -14.6}, "proton's_over_deuteron's_in_r²SCAN": 2.3}, "300 °C": {"log10_of_D_in_cm²/s": {"r²SCAN": -12.4, "HISS": -12.7}, "range_in_decades": 0.4, "log10_of_D_at_the_edge": {"r²SCAN": -12.4}, "proton's_over_deuteron's_in_r²SCAN": 2.0}, "400 °C": {"log10_of_D_in_cm²/s": {"r²SCAN": -10.8, "HSE06": -10.7, "DD-PBE0": -10.7, "HISS": -11.0, "HSE06, relaxed": -10.7}, "range_in_decades": 0.3, "log10_of_D_at_the_edge": {"r²SCAN": -10.8, "HSE06": -10.7, "DD-PBE0": -13.7, "HISS": -12.2, "HSE06, relaxed": -10.7}, "proton's_over_deuteron's_in_r²SCAN": 1.9}}, "Arrhenius_fit_of_D": {"activation_energy_eV": {"r²SCAN": 1.21, "HSE06": 1.27, "DD-PBE0": 1.27, "HISS": 1.31, "HSE06, relaxed": 1.23}, "log10_of_D0_in_cm²/s": {"r²SCAN": -1.7, "HSE06": -1.2, "DD-PBE0": -1.2, "HISS": -1.1, "HSE06, relaxed": -1.5}}, "notes": ["The defect was undone at 56 minima of charge +1, and the film gained under 0.05 eV at each."], "run_times": ["rough r²SCAN relaxations of a search, in our DFT code, 62 runs (155 atoms): 52 to 343 s each on 4 vCPUs (AMD EPYC, Intel Xeon).", "rough r²SCAN searches for saddles, from guesses or nudged elastic bands, with their descents, in our DFT code, 358 runs (156 atoms): 128 to 4,302 s each on 4 vCPUs (AMD EPYC, Intel Xeon).", "rough r²SCAN nudged elastic bands with twice the images, and their saddles and descents, in our DFT code, 2 runs (156 atoms): 607 to 749 s each on 8 vCPUs (AMD EPYC, Intel Xeon).", "r²SCAN relaxation and single point, in our DFT code, 6 runs (156 atoms): 242 to 1,104 s each on 8 vCPUs (AMD EPYC, Intel Xeon).", "single points in HSE06, DD-PBE0, HISS, with the search for lower states, in our DFT code, 17 runs (156 atoms): 42 to 84 s each on one H100.", "HSE06 relaxation and single point, in our DFT code, 6 runs (156 atoms): 22 to 42 s each on one H100.", "the whole cell's rough r²SCAN force constants, by finite differences, in our DFT code, 3 runs (156 atoms): 1,853 to 2,375 s each on 16 vCPUs (AMD EPYC, Intel Xeon).", "the whole cell's rough r²SCAN force constants, by finite differences, in our DFT code, 14 runs (156 atoms): 112 to 191 s each on one H100.", "r²SCAN saddle search and single point, in our DFT code, 11 runs (156 atoms): 254 to 948 s each on 8 vCPUs (AMD EPYC, Intel Xeon).", "HSE06 saddle search and single point, in our DFT code, 11 runs (156 atoms): 33 to 43 s each on one H100.", "the molecule H₂ in each method, in our DFT code (2 atoms): 42 s on one H200."]}